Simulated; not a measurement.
{"formula": "BaAl2Te4", "space_group": "P4/nbm", "property": "quasiparticle band gap", "method": {"name": "G₀W₀ from r²SCAN, without phonons or spin–orbit coupling, but for the values that name the coupling", "program": "dft", "known_error": "In our tests on 16 semiconductors with heavy atoms, none an oxide, G₀W₀ from r²SCAN missed the measured band gap by 0.2 eV on average without spin–orbit coupling, and by 0.13 with it."}, "notes": ["For the gap with spin–orbit coupling, each band edge is moved as the coupling moves it in r²SCAN.", "Excitons absorb light below this gap: by some tens of meV in a covalent semiconductor, by up to several tenths of an eV in an oxide, and by 1 to 4 eV where molecular ions or separate groups, such as NO₂⁻ or VO₄³⁻, hold them.", "The DFT code gives the quasiparticle levels, and our own scripts extrapolate them in plane waves and k-points and interpolate them onto a denser mesh of k-points."], "structure": {"origin_choice": 2, "cell": {"a": 8.551, "c": 6.709}, "sites": [["Ba", "2a", 0.25, 0.25, 0], ["Al", "2c", 0.75, 0.25, 0], ["Al", "2d", 0.75, 0.25, 0.5], ["Te", "8m", 0.0821, 0.9179, 0.2513]], "relaxed_in": "r²SCAN+rVV10", "starting_structure": "a measured one from the Crystallography Open Database"}, "values": {"band_gap_eV": 2.88, "gap_type": "direct", "valence_top_at": "Γ", "conduction_bottom_at": "Γ", "least_direct_gap_eV": 2.88, "numerical_error_eV": 0.06, "quasiparticle_weight_at_valence_top": 0.79, "quasiparticle_weight_at_conduction_bottom": 0.8, "gap_between_the_same_states_in_r²SCAN_eV": 1.97, "gap_between_the_same_states_with_bare_exchange_eV": 7.1, "band_gap_with_spin_orbit_eV": 2.63, "least_direct_gap_with_spin_orbit_eV": 2.63}, "ground_state": {"method": "r²SCAN+rVV10", "program": "dft", "energy_above_hull_meV_per_atom": 0, "band_gap_eV": 1.93, "band_gap_with_spin_orbit_eV": 1.69, "magnetic_order": "none"}, "notes_on_the_results": {"notes": ["G₀W₀ starts from r²SCAN without rVV10, whose gap on this structure is 1.97 eV.", "On 16 k-points, with the screening and the empty bands cut off at 100 eV, G₀W₀'s gap is an unconverged 2.74 eV. Extrapolating the mesh, from 8 and 16 points, changes that by 0.00 eV. Extrapolating the basis, by runs with harder PAW files and cutoffs of up to 260 eV on a coarser mesh, and by a remainder that is fitted to higher cutoffs in small cells, changes it by +0.14 eV. The numerical error is about ±0.06 eV, mostly from the basis."]}, "run_times": {"this_property": ["G₀W₀@r²SCAN quasiparticle energies with their ground state, 3 runs (14 atoms): from 21 s (2 k-points, 1,194 bands, 100 eV screening cutoff) to 65 s (2 k-points, 1,294 bands, 105 eV screening cutoff) on 4 vCPUs (AMD EPYC), summing to 2.5 min.", "G₀W₀@r²SCAN quasiparticle energies with their ground state, 2 runs (14 atoms): 33 s (16 k-points, 1,194 bands, 100 eV screening cutoff) and 49 s (2 k-points, 2,457 bands, 165 eV screening cutoff) on 16 vCPUs (AMD EPYC).", "G₀W₀@r²SCAN quasiparticle energies with their ground state (14 atoms, 2 k-points, 4,766 bands, 260 eV screening cutoff): 2.1 min on 60 vCPUs (Intel Xeon).", "r²SCAN+rVV10 single point with band energies (14 atoms, 24 k-points, bands at 2 k-points): 8 s on 4 vCPUs (AMD EPYC).", "r²SCAN single point, 2 runs (14 atoms): 11 s (24 k-points) and 13 s (72 k-points) on 4 vCPUs (AMD EPYC).", "r²SCAN single point with band energies (14 atoms, 24 k-points, bands at 34 k-points): 9 s on 16 vCPUs (AMD EPYC).", "r²SCAN single point with band energies (14 atoms, 24 k-points, bands at 11 k-points): 12 s on 4 vCPUs (AMD EPYC).", "r²SCAN+SOC single point with band energies (14 atoms, 24 k-points, with a search for the band edges over many further k-points): 19 s on 16 vCPUs (AMD EPYC).", "Together these used 2.8 vCPU-hours."]}}